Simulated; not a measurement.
{"formula": "BaF2", "space_group": "Fm-3m", "property": "the elastic constants, and the bulk, shear and Young's moduli", "method": {"name": "small strains, starting from the crystal as relaxed in optB88-vdW", "program": "VASP 6.6.1", "run_in": "optB88-vdW", "as_run": ["VASP strained the relaxed crystal, in optB88-vdW."], "in_general": "The cell is strained slightly along each independent direction, its atoms are relaxed, and the elastic constants are read from the stresses, in the ground state's own method and magnetic order. The moduli are Hill's means for a dense polycrystal at 0 K. They say how a perfect crystal gives at first, and nothing of when it yields or breaks. Our DFT code, VASP or ABINIT gives the forces and stresses, and our own scripts fit the constants to them. Outside our DFT code they also relax the atoms, and they correct VASP's stress for its cutoff."}, "notes": ["VASP strained the relaxed crystal, in optB88-vdW."], "values": {"bulk_modulus_in_GPa": 60, "shear_modulus_in_GPa": 25, "Young's_modulus_in_GPa": 65}, "structure": {"cell": {"a": 6.196}, "sites": [["Ba", "4a", 0, 0, 0], ["F", "8c", 0.25, 0.25, 0.25]], "relaxed_in": "optB88-vdW", "starting_structure": "a measured one from the Crystallography Open Database"}, "notes_on_the_results": {"notes": ["Elastic constants in GPa (atoms relaxed under strains of about 1%): C₁₁ = 92.1, C₁₂ = 43.9, C₄₄ = 24.8.", "A polycrystal, by Hill's mean: bulk modulus 60.0 GPa, shear modulus 24.5 GPa, Young's modulus 64.8 GPa, Poisson's ratio 0.32."]}, "run_times": {"this_calculation": ["The learned potential PET-OMat, finite-difference Hessian to precondition DFT's relaxation, 2 runs (3 atoms): 9 to 10 s each on 4 vCPUs (AMD EPYC).", "VASP, optB88-vdW relaxation in a fixed cell for the elastic constants, 2 runs (3 atoms, 7×7×7 k-mesh): 33 s (2 steps) and 51 s (3 steps) on 16 vCPUs (AMD EPYC).", "Together these used 24 vCPU-minutes."]}}